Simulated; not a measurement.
{"formula": "Fr4KLiGa2F12", "space_group": "R-3m", "property": "electric field gradients and quadrupole couplings", "method": {"name": "r²SCAN", "program": "dft", "known_error": "In our tests on 74 crystals, 83 quadrupole couplings of various elements lay typically 10% from the measured ones, and within 25% four times in five, though small ones can be far off."}, "notes": ["The gradients are for atoms at rest. Vzz is the tensor's principal value of largest size. A coupling is the size of eQVzz/h, for the isotope's tabulated quadrupole moment Q (Stone, IAEA, INDC(NDS)-0833, 2021). A site's number counts its element's sites in the structure's order.", "We haven't compared a gradient at Fr1 and Fr2 with measurement, so the known error doesn't cover it.", "The values leave out spin–orbit coupling.", "The remaining notes are on the crystal's structure and ground state.", "Nearly all the compounds of Fr from which the hull is built are copies of like elements' compounds, so a missing competing phase is likelier than usual.", "The gap of a halide in r²SCAN is typically 25 to 35% too narrow, by our tests.", "With spin–orbit coupling a gap in r²SCAN is usually too narrow, so it needn't be nearer the real one than the gap without."], "values": {"sites": {"Fr1": {"Vzz_1e21_V_per_m2": 10.3, "asymmetry": 0.0}, "Fr2": {"Vzz_1e21_V_per_m2": 1.32, "asymmetry": 0.0}, "K": {"Vzz_1e21_V_per_m2": 0.178, "asymmetry": 0.0, "isotope": "39K", "quadrupole_coupling_size_MHz": 0.26, "highest_NQR_line_MHz": 0.13}, "Li": {"Vzz_1e21_V_per_m2": 0.071, "asymmetry": 0.0, "isotope": "7Li", "quadrupole_coupling_size_MHz": 0.069, "highest_NQR_line_MHz": 0.034}, "Ga": {"Vzz_1e21_V_per_m2": -0.6, "asymmetry": 0.0, "Vzz_axis": "along c", "isotope": "69Ga", "quadrupole_coupling_size_MHz": 2.48, "highest_NQR_line_MHz": 1.24}, "F1": {"Vzz_1e21_V_per_m2": 7.66, "asymmetry": 0.24}, "F2": {"Vzz_1e21_V_per_m2": 8.64, "asymmetry": 0.0}}}, "structure": {"cell": {"a": 6.424, "c": 30.689}, "sites": [["Fr", "6c", 0, 0, 0.133], ["Fr", "6c", 0, 0, 0.2863], ["K", "3a", 0, 0, 0], ["Li", "3b", 0, 0, 0.5], ["Ga", "6c", 0, 0, 0.4156], ["F", "18h", 0.1342, 0.8658, 0.4553], ["F", "18h", 0.1411, 0.8589, 0.6183]], "relaxed_in": "r²SCAN", "starting_structure": "a guess, made by putting other elements into another crystal's structure, with its cell estimated from like compounds, by learned potentials and a fit to DFT's volumes"}, "ground_state": {"method": "r²SCAN", "program": "dft", "energy_above_hull_meV_per_atom": 0, "magnetic_order": "none"}, "notes_on_the_results": {"notes": ["By Löwdin's projections, Ga's p orbital along the axis of Vzz holds 0.40 electrons, and the two across it 0.40 each on average. These counts move charge from anions to cations, so they compare only between sites with like neighbours, and to about 0.03 electron. In our tests an imbalance of under 0.2 electron followed the gradient poorly."]}, "run_times": {"this_property": ["r²SCAN single point with electric field gradients (20 atoms, 108 k-points): 31 s on 4 vCPUs (Intel Xeon).", "r²SCAN single point (20 atoms, 108 k-points): 47 s on 4 vCPUs (Intel Xeon).", "Together these used 5.2 vCPU-minutes."]}}